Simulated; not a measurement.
{"formula": "Hf5Rh3", "space_group": "P4/mmm", "property": "relaxed structure and formation energy", "method": {"name": "r²SCAN", "program": "dft", "known_error": "On alloys and other crystals with few anions or none in our tests, it missed measured formation enthalpies by 0.05 eV per atom and volumes by 1.5% on average. Its competing phases and elements may have used any of our builds. Put on one zero, their energies agreed within 0.13 meV per atom in nine of ten, but about one magnetic run in fifty ended in another state."}, "notes": ["A learned potential took the relaxation's first steps, and DFT finished it. No distortion of lower symmetry was looked for, except any that an order of spins or orbitals brings, so the crystal may be unstable against one.", "The values with spin–orbit coupling rest on a further run, with no atom moved. All the others leave it out.", "The hull is built from a list of measured and predicted phases of these elements, in the same method. Most of those were relaxed by a learned potential and then loosely by DFT, which in a few left the potential's cell as it was.", "In our tests the cohesive energies of 22 transition metals missed by 0.4 eV per atom on average, and a compound carries its elements' errors in proportion.", "The states at the Fermi level are averaged over about 0.1 eV.", "A label such as Hf1 counts that element's sites, in the structure's order.", "The formation energy is relative to hcp Hf and fcc Rh."], "structure": {"cell": {"a": 3.265, "c": 13.723}, "sites": [["Hf", "1a", 0, 0, 0], ["Hf", "2g", 0, 0, 0.2363], ["Hf", "2h", 0.5, 0.5, 0.3813], ["Rh", "1b", 0, 0, 0.5], ["Rh", "2h", 0.5, 0.5, 0.1125]], "relaxed_in": "r²SCAN", "before_relaxation": {"source": "a calculated one from the Alexandria database", "space_group": "P4/mmm", "cell": {"a": 3.283, "c": 13.771}, "sites": [["Hf", "1a", 0, 0, 0], ["Hf", "2g", 0, 0, 0.2363], ["Hf", "2h", 0.5, 0.5, 0.3815], ["Rh", "1b", 0, 0, 0.5], ["Rh", "2h", 0.5, 0.5, 0.113]]}}, "values": {"formation_energy_eV_per_atom": -0.712, "energy_above_hull_meV_per_atom": 5, "cohesive_energy_eV_per_atom": 6.73, "band_gap_eV": 0.0, "states_at_fermi_level_per_eV_per_atom": 0.66, "unenhanced_sommerfeld_coefficient_mJ_per_K2_per_mol_of_atoms": 1.55, "density_g_per_cm3": 13.63, "volume_Å3_per_atom": 18.29, "magnetic_order": "none", "formation_energy_with_spin_orbit_eV_per_atom": -0.718, "band_gap_with_spin_orbit_eV": 0.0, "states_at_fermi_level_with_spin_orbit_per_eV_per_atom": 0.67, "dimensions_of_bonding": 3, "is_polar": false, "nearest_neighbours_Å": {"Hf–Rh": 2.78}, "neighbours": {"Hf1": "8 Rh at 2.78 Å and 6 Hf (2 at 3.24 and 4 at 3.27 Å)", "Hf2": "4 Rh at 2.87 Å and 9 Hf (4 at 3.05, 1 at 3.24 and 4 at 3.27 Å)", "Hf3": "4 Rh at 2.83 Å and 9 Hf (4 at 3.05, 1 at 3.26 and 4 at 3.27 Å)", "Rh1": "8 Hf at 2.83 Å and 4 Rh at 3.27 Å", "Rh2": "8 Hf (4 at 2.78 and 4 at 2.87 Å) and 5 Rh (1 at 3.09 and 4 at 3.27 Å)"}, "lowest_mixture_of_other_formulas": [{"formula": "Hf2Rh", "space_group": "I4/mmm", "share_of_atoms": 0.75, "formation_energy_eV_per_atom": -0.641, "structure_is_by_analogy": true}, {"formula": "HfRh", "space_group": "Cmcm", "share_of_atoms": 0.25, "formation_energy_eV_per_atom": -0.946, "structure_is_by_analogy": true}], "energy_above_that_mixture_meV_per_atom": 5}, "notes_on_the_results": {"notes": ["Another structure of this formula, one built by analogy with a form of Hf₅Ir₃, in space group P6_3/mcm, lies 37 meV per atom above the crystal.", "The relaxed crystal is itself among the listed phases, one from Alexandria.", "No lower state came from starting with parallel or opposed spins."]}, "run_times": {"relaxation_and_ground_state": ["The learned potential PET-MAD, first guess at the structure, which DFT may not use (8 atoms): 12 s on 4 vCPUs (AMD EPYC).", "r²SCAN single point, 10 runs: from 8 s (8 atoms, 256 k-points, light settings) to 2.5 min (16 atoms, 128 k-points, spin-polarised, light settings) on 4 vCPUs, summing to 6.3 min.", "r²SCAN relaxation (8 atoms, 256 k-points, 5 steps): 18 s on 4 vCPUs (Intel Xeon 6975P-C).", "r²SCAN single point with band energies (8 atoms, 288 k-points, bands at 169 k-points): 22 s on 4 vCPUs (AMD EPYC 9R45).", "r²SCAN single point with density of states (8 atoms, 243 k-points, 1,944-point k-mesh for the density of states): 21 s on 4 vCPUs (AMD EPYC).", "r²SCAN+SOC single point with density of states (8 atoms, 243 k-points, 1,944-point k-mesh for the density of states): 83 s on 4 vCPUs (Intel Xeon 6975P-C).", "Together these used 36 vCPU-minutes."]}}